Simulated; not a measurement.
{"step": "NH2N* → NHN* + H*", "face": "Mo(110)", "about": "Part of a network of reactions for the thermal atomic layer deposition of Mo on itself. The slab was cut from the crystal at rev-vdW-DF2's lattice (a = 3.149 Å), and is 6.7 Å thick, with its lowest 50% of atoms held. In rev-vdW-DF2's tests of this slab with Cl, CO and an adatom, a finer k-mesh than the energies' moved an energy of adsorption by up to 0.03 eV (1.5%), a wider cell (where the site was the same) by 0.02 eV (0.8%), and more held layers by 0.02 eV (0.9%), where the percentages are of those energies' mean size. ", "method": "Plane-wave PAW DFT in our DFT code. rev-vdW-DF2 made the structures and vibrations, from starts that learned potentials proposed, and r²SCAN+rVV10, optB88-vdW and RPBE are single points on those structures. optB88-vdW is close kin to rev-vdW-DF2, so their agreement shows little, and RPBE has no dispersion, so it binds large fragments too weakly. A star marks what is adsorbed. Each fragment is alone in its cell on a clean face, where a film that grows is crowded and rough. Energies are electronic, with no zero-point energy unless they say so. The slab is Mo64, with its lowest 32 atoms held, in a cell of 1.12 nm² by 22.5 Å, with a dipole correction. Its k-mesh is 2×2 shifted for structures and 3×3 for energies, which are extrapolated from a Gaussian smearing of 0.2 eV. Each energy had a search for lower electronic states. rev-vdW-DF2's also tested for a magnet, and the other methods have spin only where it found one. Wavenumbers are with the slab held still, so by the reduced mass the stretch of a bond to one of its atoms is too low, by up to about half where that atom is much the lighter. Reactants and products are each at their lowest found, and apart, from runs that aren't among those timed here. Atoms count as bonded within 1.22 times the sum of their covalent radii plus 0.1 Å, and hollows of different stacking aren't told apart.", "search": "The learned potential PET-MAD began 18 scans and 40 guesses with the bonds half made, and refined the lowest, which it also tried at 24 other places. Another learned potential climbed from 32 copies of the lowest tops. DFT tried 3 of the lowest paths, and a lower one may exist. Moves between sites and conformers are taken to be faster than the step. One calculator jumped between all these structures, which is the likely cause of any warning on its trajectory's energy.", "known_errors": ["Against 15 barriers of small molecules on Ru, Rh, Ir and NiAl, derived from measurements (three are those of functionals that match molecular beams, one of them RPBE), the mean absolute error was 0.41 eV (46% of the mean size) in rev-vdW-DF2, 0.50 (55%) in r²SCAN+rVV10, 0.35 (39%) in optB88-vdW and 0.16 (18%) in RPBE. On average rev-vdW-DF2 put the 7 from the gas 0.56 eV (77%) too low, the 5 splittings on the surface 0.29 eV (31%) too low and the 3 recombinations 0.28 eV (22%) too high. In rev-vdW-DF2, 29 differences between them of over 0.2 eV (0.87 on average) were 58% off, and 86% had the right sign. So rev-vdW-DF2 missed our pass mark (0.2 eV and 25%, with differences under 50% off and 85% right in sign). RPBE met it. Trends between faces are barely tested. No measured case had a halogen, a precursor or a large ligand, or was on Mo or a silicide.", "A random 162 steps were searched again on PET-MAD alone, about three times as hard and from another seed. In rev-vdW-DF2 its top was over 0.1 eV lower (about 14% of a typical barrier) in 24, and that much higher in 11. Only 10 of the lower ones were converged saddles that lead to the products, and those were at most 0.5 eV lower.", "As a test of the program alone, VASP made r²SCAN+rVV10 single points on the same structures for 1099 steps of smaller fragments without spin. Its barriers differed from our DFT code's by a mean 0.004 eV (0.6% of their mean size), and by at most 0.03."], "outcome": "The top is a saddle that was converged on DFT's forces, with a negative curvature along its mode. DFT relaxations from its two sides gave the structures before and after it. Those could stop at 0.05 eV/Å, so either may be a shelf and no true minimum.", "top_above_the_reactants_eV": {"rev-vdW-DF2": 1.08, "r²SCAN+rVV10": 1.14, "optB88-vdW": 1.12, "RPBE": 1.07, "range": "0.07 eV, 6% of their mean size (0.06 eV without RPBE)"}, "reaction_energy_eV": {"rev-vdW-DF2": -0.62, "r²SCAN+rVV10": -0.71, "optB88-vdW": -0.61, "RPBE": -0.52, "range": "0.19 eV, 31% of their mean size (0.10 eV without RPBE)", "signs": "agree"}, "rates": {"about": "By transition-state theory, at kT/h over the highest in free energy of the top and the two sides, with no tunnelling, diffusion or count of equivalent paths. Where two fragments meet, a constant is per site, and is to be multiplied by both coverages. The adsorbate's atoms vibrate harmonically on a rigid slab, with imaginary modes and those under 50 cm⁻¹ raised to that, which understates the entropy of what is loosely bound.", "°C": [200, 300, 400], "forward": {"rev-vdW-DF2_zero_point_change_to_the_top_eV": -0.23, "rev-vdW-DF2_prefactor_over_the_top_at_300_°C_per_s": "1.1e+13", "log10_rate_constant_per_s": {"rev-vdW-DF2": [3.9, 5.6, 6.7], "r²SCAN+rVV10": [3.2, 5.0, 6.3], "optB88-vdW": [3.4, 5.2, 6.4], "RPBE": [4.0, 5.7, 6.8], "range": [0.8, 0.7, 0.5], "range_without_RPBE": [0.7, 0.6, 0.4]}}, "backward": {"rev-vdW-DF2_zero_point_change_to_the_top_eV": -0.05, "rev-vdW-DF2_prefactor_over_the_top_at_300_°C_per_s": "1.5e+13", "log10_rate_constant_per_s": {"rev-vdW-DF2": [-4.6, -1.4, 0.8], "r²SCAN+rVV10": [-6.1, -2.7, -0.3], "optB88-vdW": [-4.9, -1.7, 0.6], "RPBE": [-3.3, -0.4, 1.7], "range": [2.8, 2.3, 2.0], "range_without_RPBE": [1.5, 1.3, 1.1]}}}, "in_rev-vdW-DF2": {"apart": {"NH2N*": "N to 3 Mo; N to 1 Mo", "H*": "H to 3 Mo", "NHN*": "N to 3 Mo; N to 2 Mo"}, "along_the_path": {"before": {"eV_against_the_top_on_the_structures_mesh": -1.06, "parting_N2–H4_Å": 1.03, "bonded": "N to 3 Mo; N to 1 Mo"}, "top": {"eV_against_the_top_on_the_structures_mesh": 0.0, "parting_N2–H4_Å": 1.45, "bonded": "N to 3 Mo; N to 1 Mo; H to 1 Mo"}, "after": {"eV_against_the_top_on_the_structures_mesh": -0.87, "parting_N2–H4_Å": 2.57, "bonded": "N to 3 Mo; N to 1 Mo; H to 3 Mo"}}, "at_the_top": {"bonds_to_the_slab_Å": {"N1–Mo(s)": [2.04, 2.09, 2.19], "N2–Mo(s)": [2.3], "H4–Mo(s)": [1.91]}, "own_bonds_Å": {"N1–N2": 1.36, "N2–H3": 1.04}, "bader_charge_e": -1.07, "bader_charges_e": {"N1": -0.84, "N2": -0.56, "H3": 0.36, "H4": -0.03}, "work_function_eV": {"clean": 4.84, "with_it": 4.76}, "d_band_centre_of_the_bonded_atoms_when_clean_eV": -0.21, "largest_move_of_a_slab_atom_Å": 0.14, "wavenumbers_cm-1": "1272i 191 235 369 424 436 581 686 1033 1260 1384 3204", "structure_Å": "N1 0.00 0.00 1.35; N2 0.02 -1.05 2.22; H3 -0.93 -1.23 2.61; H4 0.73 -2.14 1.58; Mo(s) 1.42 0.77 0.10; Mo(s) -0.35 -1.73 0.06; Mo(s) -1.40 0.88 0.07"}}, "run_times": ["a search for a fragment's poses with the learned potential PET-MAD (68 atoms): 100 s on 16 vCPUs (AMD EPYC).", "a search for a step's saddles with the learned potential PET-MAD (68 atoms): 572 s on 16 vCPUs (AMD EPYC).", "rev-vdW-DF2 search for a saddle and its ends in our DFT code, with the learned potential PET-MAD choosing the steps (68 atoms): 901 s on 16 vCPUs (AMD EPYC).", "rev-vdW-DF2 relaxation of a slab in our DFT code (64 atoms): 29 s on 16 vCPUs (AMD EPYC).", "rev-vdW-DF2 single point on a slab in our DFT code, with a search for lower electronic states, 3 runs (64 to 68 atoms): 19 to 377 s each on 16 vCPUs (AMD EPYC).", "r²SCAN+rVV10 single point on a slab in our DFT code, with a search for lower electronic states, 2 runs (64 to 68 atoms): 123 to 149 s each on 16 vCPUs (AMD EPYC).", "optB88-vdW single point on a slab in our DFT code, with a search for lower electronic states, 2 runs (64 to 68 atoms): 37 to 56 s each on 16 vCPUs (AMD EPYC).", "RPBE single point on a slab in our DFT code, with a search for lower electronic states, 2 runs (64 to 68 atoms): 32 to 49 s each on 16 vCPUs (AMD EPYC).", "searches for saddles and their ends with a learned potential, and not DFT (68 atoms): 12 s on one shared H100.", "rev-vdW-DF2 force constants of an adsorbate by finite differences in our DFT code (68 atoms): 426 s on 16 vCPUs (AMD EPYC)."]}